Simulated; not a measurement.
{"formula": "ScTaGe", "space_group": "P4/nmm", "property": "relaxed structure and formation energy", "method": {"name": "r²SCAN", "program": "dft", "known_error": "On alloys and other crystals with few anions or none in our tests, it missed measured formation enthalpies by 0.05 eV per atom and volumes by 1.5% on average. Its competing phases and elements may have used one too. Put on one zero, their energies agreed within 0.13 meV per atom in nine of ten, but about one magnetic run in fifty ended in another state."}, "notes": ["A learned potential took the relaxation's first steps, and DFT finished it. No distortion of lower symmetry was looked for, except any that an order of spins or orbitals brings, so the crystal may be unstable against one.", "The values with spin–orbit coupling rest on a further run, with no atom moved and the spins started along c. All the others leave it out.", "The hull is built from a list of measured and predicted phases of these elements, in the same method. Most of those were relaxed by a learned potential and then loosely by DFT, which in a few left the potential's cell as it was.", "In our tests the cohesive energies of 22 transition metals missed by 0.4 eV per atom on average, and a compound carries its elements' errors in proportion.", "The states at the Fermi level are averaged over about 0.1 eV.", "Our list of phases has no other structure of this formula, so none was compared.", "r²SCAN can give a metal moments that are too large, or that the real one lacks, and can choose the wrong order."], "values": {"formation_energy_eV_per_atom": -0.668, "energy_above_hull_meV_per_atom": 0, "cohesive_energy_eV_per_atom": 5.96, "band_gap_eV": 0.0, "states_at_fermi_level_per_eV_per_atom": 0.45, "unenhanced_sommerfeld_coefficient_mJ_per_K2_per_mol_of_atoms": 1.05, "density_g_per_cm3": 8.72, "volume_Å3_per_atom": 18.94, "magnetic_order": "ferromagnetic", "kind_of_order_is_decided_in_this_method": true, "net_moment_μB_per_formula_unit": 0.57, "formation_energy_with_spin_orbit_eV_per_atom": -0.666, "band_gap_with_spin_orbit_eV": 0.0, "states_at_fermi_level_with_spin_orbit_per_eV_per_atom": 0.46, "dimensions_of_bonding": 3, "is_polar": false, "nearest_neighbours_Å": {"Ta–Ge": 2.77, "Sc–Ge": 2.84}, "neighbours": {"Sc": "5 Ge (4 at 2.84 and 1 at 2.86 Å), 4 Ta at 3.26 Å and 4 Sc at 3.54 Å", "Ta": "4 Ge at 2.77 Å, 4 Ta at 2.77 Å and 4 Sc at 3.26 Å [distorted cuboctahedron]", "Ge": "4 Ta at 2.77 Å and 5 Sc (4 at 2.84 and 1 at 2.86 Å)"}, "shortest_distances_of_other_pairs_Å": {"Ge–Ge": 3.91}, "lowest_mixture_of_other_formulas": [{"formula": "Sc5Ge3", "space_group": "P6_3/mcm", "share_of_atoms": 0.494, "formation_energy_eV_per_atom": -0.919, "structure_is_from": "the Materials Project"}, {"formula": "Ta3Ge", "space_group": "P4_2/n", "share_of_atoms": 0.395, "formation_energy_eV_per_atom": -0.329, "structure_is_from": "the Materials Project"}, {"formula": "Sc2Ta3Ge4", "space_group": "P2_1/c", "share_of_atoms": 0.111, "formation_energy_eV_per_atom": -0.685, "structure_is_from": "Alexandria"}], "energy_above_that_mixture_meV_per_atom": -8}, "structure": {"origin_choice": 2, "cell": {"a": 3.913, "c": 7.422}, "sites": [["Sc", "2c", 0.25, 0.25, 0.3514], ["Ta", "2a", 0.75, 0.25, 0], ["Ge", "2c", 0.25, 0.25, 0.7367]], "relaxed_in": "r²SCAN", "before_relaxation": {"source": "a calculated one from the Open Quantum Materials Database", "space_group": "P4/nmm", "origin_choice": 2, "cell": {"a": 3.935, "c": 7.398}, "sites": [["Sc", "2c", 0.25, 0.25, 0.3496], ["Ta", "2a", 0.75, 0.25, 0], ["Ge", "2c", 0.25, 0.25, 0.7333]]}}, "notes_on_the_results": {"notes": ["The formation energy is relative to hcp Sc (ferromagnetic in r²SCAN, unlike the real metal; the moments lower it by about 40 meV per atom), bcc Ta and diamond Ge.", "The relaxed crystal is itself among the listed phases, one from OQMD."]}, "run_times": {"relaxation_and_ground_state": ["The learned potential PET-MAD, first guess at the structure, which DFT may not use (6 atoms): 11 s on 4 vCPUs (AMD EPYC).", "r²SCAN single point, 14 runs: from 5 s (6 atoms, 384 k-points, spin-polarised, light settings) to 89 s (24 atoms, 108 k-points, spin-polarised, light settings) on 4 vCPUs, summing to 4.3 min.", "r²SCAN single point, 2 runs (12 atoms, spin-polarised, light settings): 15 s (200 k-points) and 18 s (192 k-points) on 16 vCPUs (AMD EPYC).", "r²SCAN relaxation (6 atoms, 384 k-points, spin-polarised, 5 steps): 23 s on 4 vCPUs (Intel Xeon Platinum 8488C).", "r²SCAN single point (12 atoms, 250 k-points, spin-polarised, light settings): 30 s on 16 vCPUs (AMD EPYC).", "r²SCAN single point (12 atoms, 192 k-points, spin-polarised, light settings): 33 s on 4 vCPUs (AMD EPYC 9R45).", "r²SCAN single point with band energies (6 atoms, 784 k-points, bands at 175 k-points, spin-polarised): 17 s on 4 vCPUs (AMD EPYC 9R45).", "r²SCAN single point with density of states (6 atoms, 216 k-points, 1,728-point k-mesh for the density of states, spin-polarised): 19 s on 4 vCPUs (Intel Xeon Platinum 8488C).", "r²SCAN+SOC single point with density of states (6 atoms, 216 k-points, 1,728-point k-mesh for the density of states): 5.6 min on 4 vCPUs (Intel Xeon Platinum 8259CL).", "Together these used 64 vCPU-minutes."]}}